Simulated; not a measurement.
{"formula": "HfNi3Ga2", "space_group": "P6_3/mmc", "property": "relaxed structure and formation energy", "method": {"name": "r²SCAN", "program": "dft", "known_error": "On alloys and other crystals with few anions or none in our tests, it missed measured formation enthalpies by 0.05 eV per atom and volumes by 1.5% on average. Its competing phases and elements may have used any of our builds. Put on one zero, their energies agreed within 0.13 meV per atom in nine of ten, but about one magnetic run in fifty ended in another state."}, "notes": ["A learned potential took the relaxation's first steps, and DFT finished it. No distortion of lower symmetry was looked for, except any that an order of spins or orbitals brings, so the crystal may be unstable against one.", "The values with spin–orbit coupling rest on a further run, with no atom moved. All the others leave it out.", "The hull is built from a list of measured and predicted phases of these elements, in the same method. Most of those were relaxed by a learned potential and then loosely by DFT, which in a few left the potential's cell as it was.", "In our tests the cohesive energies of 22 transition metals missed by 0.4 eV per atom on average, and a compound carries its elements' errors in proportion.", "The states at the Fermi level are averaged over about 0.1 eV.", "A label such as Ni1 counts that element's sites, in the structure's order.", "The formation energy is relative to hcp Hf, ferromagnetic fcc Ni and α-Ga.", "Our list of phases has no other structure of this formula, so none was compared."], "values": {"formation_energy_eV_per_atom": -0.532, "energy_above_hull_meV_per_atom": 9, "cohesive_energy_eV_per_atom": 4.87, "band_gap_eV": 0.0, "states_at_fermi_level_per_eV_per_atom": 0.64, "unenhanced_sommerfeld_coefficient_mJ_per_K2_per_mol_of_atoms": 1.51, "density_g_per_cm3": 10.23, "volume_Å3_per_atom": 13.37, "magnetic_order": "none", "formation_energy_with_spin_orbit_eV_per_atom": -0.533, "band_gap_with_spin_orbit_eV": 0.0, "states_at_fermi_level_with_spin_orbit_per_eV_per_atom": 0.63, "dimensions_of_bonding": 3, "is_polar": false, "nearest_neighbours_Å": {"Ni–Ga": 2.4, "Hf–Ni": 2.67}, "neighbours": {"Hf": "8 Ni (6 at 2.67 and 2 at 2.84 Å) and 6 Ga at 3.01 Å", "Ni1": "6 Ga at 2.51 Å, 6 Ni at 2.79 Å and 2 Hf at 2.84 Å", "Ni2": "4 Ga (3 at 2.40 and 1 at 2.47 Å), 4 Ni (1 at 2.63 and 3 at 2.79 Å) and 3 Hf at 2.67 Å", "Ga": "7 Ni (3 at 2.40, 1 at 2.47 and 3 at 2.51 Å), 3 Ga at 3.00 Å and 3 Hf at 3.01 Å"}, "lowest_mixture_of_other_formulas": [{"formula": "Ni2HfGa", "space_group": "P6_3/mmc", "share_of_atoms": 0.667, "formation_energy_eV_per_atom": -0.61, "structure_is_from": "Alexandria"}, {"formula": "NiGa", "space_group": "P6/mmm", "share_of_atoms": 0.333, "formation_energy_eV_per_atom": -0.402, "structure_is_by_analogy": true}], "energy_above_that_mixture_meV_per_atom": 9}, "structure": {"cell": {"a": 4.036, "c": 11.372}, "sites": [["Hf", "2b", 0, 0, 0.25], ["Ni", "2a", 0, 0, 0], ["Ni", "4f", "1/3", "2/3", 0.1345], ["Ga", "4f", "1/3", "2/3", 0.5827]], "relaxed_in": "r²SCAN", "before_relaxation": {"source": "a guess, made by putting other elements into another crystal's structure, and relaxing or resizing it with learned potentials", "space_group": "P6_3/mmc", "cell": {"a": 4.034, "c": 11.326}, "sites": [["Hf", "2b", 0, 0, 0.25], ["Ni", "2a", 0, 0, 0], ["Ni", "4f", "1/3", "2/3", 0.1342], ["Ga", "4f", "1/3", "2/3", 0.5841]]}}, "notes_on_the_results": {"notes": ["The Ni₂HfGa in the mixture lies 56 meV per atom below a measured form, which is in space group Fm-3m (COD 1523077).", "The NiGa in the mixture lies 41 meV per atom below a measured form, which is in space group Pm-3m (COD 1523760).", "The relaxed crystal is itself among the listed phases, one built by analogy with a form of ZrNi₃Ga₂.", "No lower state came from starting with parallel or opposed spins. The first, coarse run had moments, which died in the relaxation."]}, "run_times": {"relaxation_and_ground_state": ["The learned potential PET-OMat, first guess at the structure, which DFT may not use (12 atoms): 11 s on 4 vCPUs (AMD EPYC).", "r²SCAN single point, 9 runs (12 atoms): from 7 s (243 k-points, light settings) to 28 s (243 k-points, spin-polarised, light settings) on 4 vCPUs, summing to 2.2 min.", "r²SCAN single point, 3 runs (24 atoms, spin-polarised, light settings): from 24 s (150 k-points) to 45 s (162 k-points) on 16 vCPUs (AMD EPYC), summing to 93 s.", "r²SCAN relaxation, 3 runs (12 atoms): from 12 s (720 k-points, 5 steps) to 21 s (324 k-points, spin-polarised, 6 steps) on 16 vCPUs (AMD EPYC), summing to 52 s.", "r²SCAN single point with band energies (12 atoms, 400 k-points, bands at 128 k-points): 11 s on 16 vCPUs (AMD EPYC).", "r²SCAN single point with density of states (12 atoms, 147 k-points, 1,176-point k-mesh for the density of states): 11 s on 4 vCPUs (AMD EPYC).", "r²SCAN+SOC single point with density of states (12 atoms, 147 k-points, 1,176-point k-mesh for the density of states): 27 s on 16 vCPUs (AMD EPYC).", "Together these used 59 vCPU-minutes."]}}